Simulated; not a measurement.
{"material": "amorphous Si₅₂B₃₄Mg₁₄ oxide", "family": "silicate glasses and oxynitrides", "design": {"base": "Si", "second": "B", "second_percent": 34, "third": "Mg", "third_percent": 14, "fourth": null, "fourth_percent": 0, "nitrogen": 0}, "nominal_atomic_percent": {"B": 12.64, "Mg": 5.2, "O": 62.83, "Si": 19.33}, "method": "The learned potential PET-MAD-S 1.6 cooled 6 melts of about 98 atoms (starting temperature 4000 to 4400 K) at 110 to 120 K/ps, with its pressure corrected to DFT's, to 45% of their starting temperature, and then to 300 K in a few ps. r²SCAN+rVV10 then relaxed each glass's atoms and volume at 0 K. Springs kept the hot anions from pairing. So fast a quench leaves more disorder than a real glass has, and the composition may really crystallise or unmix. VASP then calculated the cells in r²SCAN+rVV10 at one k-point, without spin. A cell counts as relaxed if no force is over 0.15 eV/Å. A learned potential proposes how the ions follow a strain or a field, and directions in which it slides are pinned. That can leave one cell's modulus a fifth too high. The moduli are Voigt's averages, an upper bound. Neighbours are counted within 1.32 times the cation's usual distance to its three nearest anions, and their means are over the cations. The mean bond length averages each kind of bond's median. The formation energy is from the elements' crystals and molecules, whose runs had their own cutoff and k-meshes, with no correction. The electrons' responses are plain r²SCAN's. The spectrum is of independent electrons on a finer mesh, with the empty bands raised by HSE06's shift. Tauc's line is fitted where α is 30,000 to 200,000 per cm, and no gap is given where it ends well below the cells' lowest transitions. The index is at 633 nm, from ε∞ in a finite field, with that spectrum's dispersion.", "check_against_measurements": {"summary": "Against measurements on dense films and bulk glasses of oxides and oxynitrides, this method's mean error, and its root-mean-square error in a change, were: density 1% low and 5% (45 cases); Young's modulus 18% low and 21% (29 cases); index 1% high and 3% (34 cases); dielectric constant κ 3% low and 37% (76 cases); Tauc gap 13% low and 23% (31 cases, and 1 with no value). Over amorphous materials of all sorts, they were 1% high and 2% for 50 bond lengths, and 1% high and 13% for 53 coordination numbers. No formation energy or thermal conductivity was compared.", "properties": {"density": {"bar": "met", "least_change_taken_as_resolved": "12%"}, "Young's modulus": {"bar": "missed, with an error in a change of 21% (23% among films), against a bar of 11% and 64% for predicting no change", "least_change_taken_as_resolved": "26%"}, "refractive index": {"bar": "missed, with an error in a change of 4.1% among films, against a bar of 3.5% and 19% for predicting no change", "least_change_taken_as_resolved": "7%"}, "dielectric constant κ": {"bar": "missed, with an error in a change of 37% (45% among films), against a bar of 15% and 90% for predicting no change", "least_change_taken_as_resolved": "57%"}, "Tauc gap": {"bar": "missed, with an error in a change of 23%, against a bar of 9% and 39% for predicting no change", "least_change_taken_as_resolved": "26%"}, "mean bond length": {"bar": "missed, with an error in a change of 2.7% among films, against a bar of 2% and 22% for predicting no change", "least_change_taken_as_resolved": "4%"}, "mean coordination number": {"bar": "missed, with an error in a change of 13% (15% among films), against a bar of 10% and 69% for predicting no change", "least_change_taken_as_resolved": "17%"}}}, "density_g_per_cm3": {"mean": 2.287, "standard_error": 0.035, "cells": 6}, "youngs_modulus_gpa": {"mean": 55.05, "standard_error": 3.857, "cells": 6}, "refractive_index": {"mean": 1.507, "standard_error": 0.007, "cells": 4}, "static_dielectric_constant": {"mean": 4.701, "standard_error": 0.165, "cells": 4}, "tauc_gap_ev": {"mean": 6.979, "standard_error": 0.045, "cells": 4}, "mean_coordination": {"mean": 3.74, "standard_error": 0.03, "cells": 6}, "mean_bond_length_angstrom": {"mean": 1.62, "standard_error": 0.007, "cells": 6}, "formation_energy_ev_per_atom": {"mean": -2.81, "standard_error": 0.004, "cells": 6}, "reuss_lower_bound_on_youngs_modulus_gpa": 36.187, "neighbours": {"B": {"O": {"number": 3.0, "median_distance_angstrom": 1.371}}, "Mg": {"O": {"number": 4.548, "median_distance_angstrom": 2.014}}, "O": {"B": {"number": 0.6, "median_distance_angstrom": 1.371}, "Mg": {"number": 0.381, "median_distance_angstrom": 2.014}, "Si": {"number": 1.232, "median_distance_angstrom": 1.62}}, "Si": {"O": {"number": 4.0, "median_distance_angstrom": 1.62}}}, "spectrum": {"note": "Near and below the gap it includes the defect states that so fast a quench leaves.", "photon_energy_ev": [6.0, 6.5, 7.0, 7.5, 8.0, 8.5, 9.0, 9.5, 10.0], "epsilon_2": [0.004, 0.016, 0.04, 0.086, 0.188, 0.291, 0.533, 0.953, 1.414]}, "notes_on_the_results": {"remarks": ["HSE06's highest filled and lowest empty levels at Γ, which may be a defect's, lie 5.69, 5.65, 5.91, 5.86 eV apart in the cells. It puts the six levels on each side of the gap 1.13 eV further apart, on average, than r²SCAN does.", "Tauc's line is fitted to the cells' mean r²SCAN spectrum of independent electrons, raised by that much, where α is 30,000 to 200,000 cm⁻¹. α first reaches 10,000 cm⁻¹ at 7.10 eV and 100,000 cm⁻¹ at 8.80 eV.", "The cells' own indices are 1.509, 1.524, 1.492, 1.503, and those cells' mean density is 2.285 g/cm³."]}, "run_times": ["melt and quench on the learned potential PET-MAD-S 1.6 (with VASP's single points, to correct its pressure), 6 runs (97 to 102 atoms): 6,387 to 7,023 s each on 4 vCPUs (AMD EPYC).", "r²SCAN+rVV10 relaxation in VASP, 6 runs (97 to 102 atoms): 212 to 737 s each on 16 vCPUs (AMD EPYC, Intel Xeon).", "r²SCAN response to a field in VASP, 4 runs (97 to 102 atoms): 630 to 1,259 s each on 16 vCPUs (AMD EPYC, Intel Xeon).", "r²SCAN+rVV10 force constants in VASP, 4 runs (97 to 102 atoms): 405 to 992 s each on 16 vCPUs (AMD EPYC).", "r²SCAN+rVV10 elastic constants in VASP, 6 runs (97 to 102 atoms): 483 to 1,177 s each on 16 vCPUs (AMD EPYC, Intel Xeon).", "HSE06 levels in VASP, 4 runs (97 to 102 atoms): 94 to 163 s each on 16 vCPUs (AMD EPYC, Intel Xeon).", "r²SCAN optical spectrum in VASP, 4 runs (97 to 102 atoms): 259 to 690 s each on 16 vCPUs (AMD EPYC, Intel Xeon).", "r²SCAN response to a field in VASP (again, by damped steps, as the Born charges had missed their sum rule), 2 runs (97 to 102 atoms): 1,918 to 2,398 s each on 16 vCPUs (AMD EPYC)."]}